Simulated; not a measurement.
{"formula": "Ba2TeO5", "space_group": "C2/c", "property": "effective masses", "method": {"name": "r²SCAN without spin–orbit coupling or phonons, as the bare bands' conductivity masses, averaged over each edge's carriers at 300 K", "program": "The DFT code and BoltzTraP2 26.3.1", "known_error": "We have no test on bands as narrow as its holes', whose masses depend strongly on the functional, and whose real carriers often hop as small polarons, while in our tests the electrons' masses of 12 semiconductors were 8% off HSE06's."}, "notes": ["A carrier's mass is the harmonic mean over directions.", "The distance to the next band is the least at one k-point, among the states within 0.1 eV of the edge.", "The remaining notes are on the crystal's structure and ground state.", "The gap in r²SCAN is typically 20 to 30% too narrow, by our tests."], "values": {"electron_mass_mₑ": 0.6, "electron_masses_by_direction_mₑ": {"at 3° from the normal to the ab plane": 0.48, "at 3° from a": 0.63, "along b": 0.75}, "electron_density_of_states_mass_mₑ": 0.59, "effective_density_of_conduction_states_at_300_K_per_cm3": 1.1e+19, "conduction_bottom_at": "Γ", "distance_to_the_next_conduction_band_eV": 1.61, "hole_mass_mₑ": 5.2, "hole_masses_by_direction_mₑ": {"at 2° from [10−1]": 3.8, "at 22° from the normal to the ab plane": 5.2, "along b": 8.6}, "hole_density_of_states_mass_mₑ": 7.0, "effective_density_of_valence_states_at_300_K_per_cm3": 4.6e+20, "valence_top_at": "Γ", "distance_to_the_next_valence_band_eV": 0.0}, "structure": {"cell": {"a": 13.034, "b": 6.119, "c": 7.661, "beta": 123.26}, "sites": [["Ba", "8f", 0.1624, 0.4948, 0.4803], ["Te", "4a", 0, 0, 0], ["O", "4e", 0, 0.8744, 0.25], ["O", "8f", 0.0543, 0.2797, 0.1232], ["O", "8f", 0.1664, 0.0958, 0.6262]], "relaxed_in": "r²SCAN", "starting_structure": "a calculated one from the Open Quantum Materials Database"}, "ground_state": {"method": "r²SCAN", "program": "dft", "energy_above_hull_meV_per_atom": 38, "magnetic_order": "none"}, "run_times": {"this_property": ["r²SCAN single point with band energies, 5 runs (16 atoms, 36 k-points): from 12 s (bands at 65 k-points) to 24 s (bands at 320 k-points) on 16 vCPUs (AMD EPYC), summing to 90 s.", "r²SCAN single point with band energies (16 atoms, 36 k-points, bands at 1 k-point): 13 s on 4 vCPUs (AMD EPYC).", "BoltzTraP2, band interpolation and Boltzmann transport (16 atoms, 5 bands, 480 irreducible k-points): 6 s on 4 vCPUs (Intel Xeon).", "Together these used 25 vCPU-minutes."]}}